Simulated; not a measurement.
{"formula": "BaSrMgTe3", "space_group": "Pnma", "property": "lattice thermal conductivity", "of": {"temperature_K": 300}, "method": {"name": "the phonons' Boltzmann equation with three-phonon, four-phonon and isotope scattering, and wave-like tunnelling between branches, on forces from r²SCAN+rVV10", "program": "The DFT code, phono3py 4.13 and FourPhonon 1.3, with our own scripts for the force constants", "known_error": "In our test of r²SCAN near 300 K on 44 crystals that are bonded in three dimensions, it lay typically 13% above single crystals' measured values and 50% above polycrystals', and one in ten was off by a factor of 2."}, "notes": ["Ba and Sr are ordered here on sites with like surroundings, over which a real sample may mix them at random. The conductivity is the ordered model's. Scattering by disorder is left out, so the disordered alloy's may be several times lower, above all where it mixes unlike masses.", "The conductivity is a mean over directions, for the perfect lattice as it is at 0 K, whether or not that survives to this temperature.", "The force constants were fitted to the forces in 58 randomly displaced supercells, with Born charges found by perturbation theory with r²SCAN.", "The strongest bonds set the cubic forces' share, which says little of a loosely held atom.", "The carriers' medians are weighted by the heat that each mode carries, and that of the free path needn't be the product of the other two. These medians follow whichever modes still carry the heat, so more scattering can raise them.", "Branches are counted from the lowest at each wavevector.", "The phonons' mesh has 273 wavevectors, and a listed mode's share of the heat is that of all its equivalent wavevectors together. The modes nearest Γ also stand for the longer waves that the mesh misses, so their shares, and those of the lowest frequencies, depend on the mesh.", "Tunnelling between branches is in the conductivity, and is left out of the shares of the heat and of the medians.", "An element's sites are numbered in the order in which the structure lists them.", "Wavevectors q are in the reciprocal axes of the conventional cell.", "The values leave out spin–orbit coupling.", "The remaining notes are on the crystal's structure and ground state.", "The gap in r²SCAN+rVV10 is typically 20 to 30% too narrow, by our tests.", "With spin–orbit coupling a gap in r²SCAN+rVV10 is usually too narrow, so it needn't be nearer the real one than the gap without."], "caution": "The crystal's structure or ground state is in some doubt; see the notes after the results.", "values": {"conductivity_W_per_m_K": 1.0, "conductivity_by_axis_W_per_m_K": {"a": 0.83, "b": 1.5, "c": 0.74}, "isotopically_pure_conductivity_W_per_m_K": 1.1, "conductivity_in_100_nm_grains_W_per_m_K": 0.85, "conductivity_by_axis_within_one_100_nm_grain_W_per_m_K": {"a": 0.72, "b": 1.2, "c": 0.61}, "frequency_below_which_heat_is_carried_in_100_nm_grains_cm-1": {"50%": 42, "90%": 92}, "percent_of_heat_by_the_lowest_three_branches_in_100_nm_grains": 36, "lattice_thermal_diffusivity_mm2_per_s": 0.89, "isochoric_heat_capacity_MJ_per_m3_K": 1.14, "heat_carriers": {"median_free_path_nm": 13, "median_speed_km_per_s": 1.6, "median_lifetime_ps": 7.5, "percent_of_heat_capacity_that_carries_half_the_heat": 1.6}, "frequency_below_which_heat_is_carried_cm-1": {"50%": 36, "90%": 87}, "percent_of_heat_by_frequency_cm-1": {"0 to 20": 23, "20 to 40": 32, "40 to 60": 23, "60 to 80": 10, "80 to 100": 7, "100 to 120": 3, "over 120": 4}, "percent_of_heat_by_branch": {"1": 14, "2": 14, "3": 14, "4": 5, "5": 12, "6": 4, "7 to 72": 37}, "modes_that_carry_the_most_heat": [{"branch": 3, "at": "q = (0, 1/13, 0)", "equivalent_wavevectors": 2, "frequency_cm-1": 19, "speed_km_per_s": 3.5, "lifetime_ps": 42, "percent_of_heat": 3.9}, {"branch": 5, "at": "q = (1/7, 1/13, 1/3)", "equivalent_wavevectors": 8, "frequency_cm-1": 33, "speed_km_per_s": 3.2, "lifetime_ps": 11, "percent_of_heat": 2.8}, {"branch": 5, "at": "q = (0, 1/13, 1/3)", "equivalent_wavevectors": 4, "frequency_cm-1": 28, "speed_km_per_s": 3.2, "lifetime_ps": 16, "percent_of_heat": 2.5}, {"branch": 5, "at": "q = (1/7, 0, 1/3)", "equivalent_wavevectors": 4, "frequency_cm-1": 26, "speed_km_per_s": 3.1, "lifetime_ps": 16, "percent_of_heat": 2.1}, {"branch": 3, "at": "q = (1/7, 1/13, 0)", "equivalent_wavevectors": 4, "frequency_cm-1": 26, "speed_km_per_s": 3.5, "lifetime_ps": 12, "percent_of_heat": 1.9}, {"branch": 3, "at": "q = (0, 0, 1/3)", "equivalent_wavevectors": 2, "frequency_cm-1": 20, "speed_km_per_s": 3.1, "lifetime_ps": 19, "percent_of_heat": 1.8}, {"branch": 1, "at": "q = (0, 1/13, 0)", "equivalent_wavevectors": 2, "frequency_cm-1": 11, "speed_km_per_s": 2.0, "lifetime_ps": 47, "percent_of_heat": 1.5}, {"branch": 2, "at": "q = (0, 0, 1/3)", "equivalent_wavevectors": 2, "frequency_cm-1": 12, "speed_km_per_s": 2.0, "lifetime_ps": 38, "percent_of_heat": 1.4}], "heat_capacity_weighted_anharmonic_linewidth_percent_of_frequency": 1.7, "cubic_forces_at_classical_thermal_displacements_percent_of_harmonic": 21, "four_phonon_percent_of_heat_carrying_phonons_scattering": 12, "tunnelling_percent_of_conductivity": 15}, "structure": {"cell": {"a": 9.724, "b": 4.729, "c": 18.441}, "sites": [["Ba", "4c", 0.0744, 0.25, 0.2089], ["Sr", "4c", 0.2477, 0.25, 0.9597], ["Mg", "4c", 0.1257, 0.25, 0.6328], ["Te", "4c", 0.0128, 0.25, 0.4044], ["Te", "4c", 0.192, 0.25, 0.7793], ["Te", "4c", 0.3783, 0.25, 0.5646]], "relaxed_in": "r²SCAN+rVV10", "starting_structure": "a calculated one from the Open Quantum Materials Database"}, "ground_state": {"method": "r²SCAN+rVV10", "program": "dft", "energy_above_hull_meV_per_atom": 31, "magnetic_order": "none"}, "notes_on_the_results": {"notes": ["The conductivity would be 14% higher without four-phonon scattering, and 1% lower in the relaxation-time approximation.", "Our own correction for the longest sound waves, which phono3py's mesh samples poorly, gives 10% of the conductivity.", "The grains' walls are taken to scatter every phonon. The conductivity in grains includes 0.16 W/(m K) of tunnelling, which was calculated again with the walls' scattering added to the modes' widths. The values by axis within one grain include tunnelling.", "Tunnelling isn't calculated again for the mean values without four-phonon scattering and with one isotope of each element, but is held at 0.16 W/(m K).", "By the fitted force constants, the lowest optical mode at Γ is 28 cm⁻¹, moving the atoms mostly along a, with 50% of its kinetic energy on Te (40% on Te2) and 43% on Ba; and the lowest mode of the waves that double the cell, at q = (0, 0, 1/2), is 17 cm⁻¹, moving the atoms mostly along a, with 59% of its kinetic energy on Te (24% on Te2 and 18% on Te1), 25% on Ba and 13% on Sr. Under 40 cm⁻¹ the fit can be off by tens of cm⁻¹, and can hide a weak instability. A mode can be low because its atoms are heavy, so these shares needn't show which atom is held most loosely.", "A separate calculation of its harmonic spectrum, by frozen waves, found no imaginary mode at its own wavevectors.", "The remaining notes are on the crystal's structure and ground state.", "The ground state's band edges weren't searched for again with spin–orbit coupling, so its gap with that may be too wide."]}, "run_times": {"this_property": ["Drawing of randomly displaced supercells: 2 s on 4 vCPUs (Intel Xeon).", "r²SCAN+rVV10 single point, 62 runs: from 13 s (96 atoms, 2 k-points) to 2.5 min (120 atoms, 2 k-points) on 16 vCPUs, summing to 38 min.", "r²SCAN DFPT permittivity and Born charges with their ground state (24 atoms, 16 k-points, further k-points of its own for the field's response): 65 s on 16 vCPUs (AMD EPYC).", "phono3py and FourPhonon, phonon Boltzmann transport with three-phonon scattering and randomly sampled four-phonon processes, after a fit of force constants to given forces (24 atoms, 273 three-phonon q-points): 5.5 min on 16 vCPUs (AMD EPYC).", "Together these used 12 vCPU-hours."]}}